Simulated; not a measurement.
{"formula": "SiC", "space_group": "F-43m", "property": "a dopant's or impurity's charge states, levels and formation energy", "of": {"defect": "Pd on C's site"}, "series": ["Guests on C's site in SiC (F-43m)", "Pd on C's site in different crystals"], "results": {"r²SCAN": {"method": {"name": "r²SCAN supercell at one k-point, searched from several starting structures in PBEsol, corrected for its size, and set against HSE06's band edges, with the energies of the states that are stable or nearly so from a larger supercell of 144 atoms", "program": "VASP 6.6.1 for the supercells and the alignment of the band edges, and our DFT code for the host's permittivities, gap in HSE06 and competing phases, with our own scripts for the search, the relaxations and the size correction", "known_error": "As it's run here, against 33 measured levels of 4d and 5d metals on a site (21 in Si or Ge), this method was 0.18 eV off on average, or 14% of the gap (35% at worst), and mostly too high, where guessing mid-gap is 26% off. Any that it didn't find in the gap (5) count as at its edge. That passed our mark. The tests of the method as it's run here weren't blind: the calculation, and our rules for which values count, were refined after results on those cases had been seen, though nothing was fitted to them. Formation energies were checked only for 8 interstitial 3d metals in Si, and were 0.43 eV (16%) from measured ones on average, and mostly too low.", "formation_energies": "They are VASP's, all lowered by 0.08 eV, which is our DFT code's difference from it on single points at a charge of +2, each with its own elements. That is because VASP's PAW files here are lighter."}, "values": {"host_band_gap_in_HSE06_eV": 2.23, "stable_charges": [2, 1, 0], "transition_levels": [{"charges": "+2/+1", "above_valence_band_eV": 1.75, "below_conduction_band_eV": 0.47}, {"charges": "+1/0", "above_valence_band_eV": 2.11, "below_conduction_band_eV": 0.12}], "formation_energy_with_fermi_level_at_valence_band_top_eV": {"+2": 1.74, "+1": 3.49, "0": 5.6, "-1": 8.69}, "formation_energy_with_fermi_level_in_mid_gap_eV": 3.97, "growth_for_these_energies": {"favours_the_defect": "most", "chemical_potentials_from_elements_at_0_K_eV": {"Pd": -1.02, "C": -0.59}, "in_equilibrium_with": ["elemental Si", "solid Pd₂Si from the Materials Project"]}, "unpaired_electrons": {"+2": 0, "+1": 1, "0": 0}, "capture_of_a_carrier": {"charge_before": 1, "captures": "hole", "zero_phonon_line_eV": 1.75, "relaxation_energy_eV": 0.59, "mean_phonon_energy_meV": 57, "huang_rhys_factor": null, "classical_barrier_to_nonradiative_capture_eV": 0.58, "emission_peak_if_radiative_eV": 1.16, "emission_width_at_300_K_eV": 0.48}}, "bader_charges": {"method": "Bader's partition of r²SCAN's density in our DFT code, on VASP's structures and spins, in units of e. They are usually much smaller than formal charges.", "by_the_cell's_charge": {"+2": {"guest": -1.42, "atom_that_it_replaces": -2.89, "nearest_neighbours": [{"element": "Si", "count": 4, "mean_charge": 2.74, "in_the_perfect_crystal": 2.89}]}, "+1": {"guest": -1.39, "atom_that_it_replaces": -2.89, "nearest_neighbours": [{"element": "Si", "count": 4, "mean_charge": 2.64, "in_the_perfect_crystal": 2.89}]}, "0": {"guest": -1.38, "atom_that_it_replaces": -2.89, "nearest_neighbours": [{"element": "Si", "count": 4, "mean_charge": 2.52, "in_the_perfect_crystal": 2.89}]}}}, "second_code": {"method": "Our DFT code repeated the stable states in r²SCAN as single points on VASP's structures and spins, with its own PAW files and its own energies of the elements. It then searched each for a lower electronic state, with the spin free and the atoms held. The structures, the band edges, any change in a larger supercell and any hydrogen-like estimate are taken from the first calculation, so those aren't checked.", "levels_above_valence_band": {"(+2/+1)": {"VASP_eV": 1.75, "dft_eV": 1.77, "difference_as_percent_of_the_gap": 0.7}, "(+1/0)": {"VASP_eV": 2.11, "dft_eV": 2.11, "difference_as_percent_of_the_gap": 0.2}}, "formation_energy_from_the_elements_in_mid_gap": {"VASP_eV": 3.61, "dft_eV": 3.53, "difference_as_percent": -2.1}, "search_by_charge": {"+2": "It found no state more than 0.05 eV lower.", "+1": "It found no state more than 0.05 eV lower.", "0": "It found no state more than 0.05 eV lower."}}, "g0w0": {"method": "Our DFT code ran G₀W₀ from r²SCAN, without spin–orbit coupling, on the host's own cell, with a k-mesh of 6×6×6, and on the defect's closed shells, with the supercell's 72 sites and one k-point. A closed shell's quasiparticle gives the level with the atoms held, and our own code corrects that for the cell's size, taking its charge as a point. VASP's energy of the relaxation that follows is added where an electron leaves, and subtracted where one arrives. A level that takes several electrons at once is the mean of its steps. These levels weren't converged in the cell's size or checked against measurements, and a d or f level can depend strongly on the functional from which G₀W₀ starts.", "host's_gap_eV": 2.59, "levels": {"(+2/+1)": {"r²SCAN's_level_as_percent_of_HSE06's_gap": 79, "G₀W₀'s_level_above_its_valence_band_eV": 1.75, "as_percent_of_its_gap": 67, "steps": [{"from_charge": 2, "to_charge": 1, "G₀W₀'s_level_with_the_atoms_held_eV": 2.07, "r²SCAN's_relaxation_energy_eV": 0.43, "change_in_a_larger_supercell_eV": 0.11}]}, "(+1/0)": {"r²SCAN's_level_as_percent_of_HSE06's_gap": 95, "G₀W₀'s_level_above_its_valence_band_eV": 2.12, "as_percent_of_its_gap": 82, "steps": [{"from_charge": 0, "to_charge": 1, "G₀W₀'s_level_with_the_atoms_held_eV": 1.73, "r²SCAN's_relaxation_energy_eV": 0.32, "change_in_a_larger_supercell_eV": 0.07}]}}}}, "HSE06": {"method": {"name": "HSE06 supercell at one k-point, with the atoms relaxed from where r²SCAN left them after a search in PBEsol, and corrected for its size, with r²SCAN's changes of energy in a larger supercell of 144 atoms", "program": "Our DFT code, after the semilocal runs in VASP 6.6.1, with our own scripts for the search, the relaxations and the size correction", "known_error": "As it's run here, against 33 measured levels of 4d and 5d metals on a site (21 in Si or Ge), this method was 0.12 eV off on average, or 10% of the gap (32% at worst), and mostly too high, where guessing mid-gap is 26% off. Any that it didn't find in the gap (6) count as at its edge. That passed our mark. The tests of the method as it's run here weren't blind: the calculation, and our rules for which values count, were refined after results on those cases had been seen, though nothing was fitted to them."}, "values": {"host_band_gap_eV": 2.23, "stable_charges": [2, 1, 0], "transition_levels": [{"charges": "+2/+1", "above_valence_band_eV": 1.67, "below_conduction_band_eV": 0.56}, {"charges": "+1/0", "above_valence_band_eV": 2.01, "below_conduction_band_eV": 0.22}], "capture_of_a_carrier": {"charge_before": 1, "captures": "hole", "zero_phonon_line_eV": 1.67, "relaxation_energy_eV": 0.48, "mean_phonon_energy_meV": 60, "huang_rhys_factor": null, "classical_barrier_to_nonradiative_capture_eV": 0.74, "emission_peak_if_radiative_eV": 1.19, "emission_width_at_300_K_eV": 0.44}}}, "DD-RSH-CAM": {"method": {"name": "DD-RSH-CAM supercell at one k-point, with the atoms relaxed from where r²SCAN left them after a search in PBEsol, and corrected for its size, with r²SCAN's changes of energy in a larger supercell of 144 atoms", "program": "Our DFT code, after the semilocal runs in VASP 6.6.1, with our own scripts for the search, the relaxations and the size correction", "known_error": "As it's run here, against 31 measured levels of 4d and 5d metals on a site (21 in Si or Ge), this method was 0.17 eV off on average, or 13% of the gap (32% at worst), and mostly too high, where guessing mid-gap is 25% off. Any that it didn't find in the gap (6) count as at its edge. That passed our mark. It gave no value for 2 more. The tests of the method as it's run here weren't blind: the calculation, and our rules for which values count, were refined after results on those cases had been seen, though nothing was fitted to them."}, "values": {"host_band_gap_eV": 2.44, "stable_charges": [2, 1, 0], "transition_levels": [{"charges": "+2/+1", "above_valence_band_eV": 1.83, "below_conduction_band_eV": 0.61}, {"charges": "+1/0", "above_valence_band_eV": 2.14, "below_conduction_band_eV": 0.31}], "capture_of_a_carrier": {"charge_before": 1, "captures": "hole", "zero_phonon_line_eV": 1.83, "relaxation_energy_eV": 0.48, "mean_phonon_energy_meV": 59, "huang_rhys_factor": null, "classical_barrier_to_nonradiative_capture_eV": 0.94, "emission_peak_if_radiative_eV": 1.35, "emission_width_at_300_K_eV": 0.44}}}}, "agreement": "The functionals r²SCAN, HSE06 and DD-RSH-CAM agree that this defect can turn positive (a donor level), and that it is stable at a charge of +2, +1 and 0. A level counts here however deep it is, and needn't dope the crystal. Of the levels that can be compared, (+1/0) differs most: r²SCAN, HSE06 and DD-RSH-CAM put it 95%, 90% and 88% of the way up their gaps, and differ by 7% of the gap. These results aren't independent: the hybrids start from r²SCAN's structures and spins, or from each other's, and try no other charge, and r²SCAN takes HSE06's band edges.", "formation_energy_from_the_elements_in_mid_gap": {"about": "The guest comes from its element at 0 K, and any atom that it replaces returns to its own, so no compound limits their chemical potentials. The Fermi level is in the middle of HSE06's gap, and each method has its own lowest charge there. The elements have r²SCAN's structures and magnetic orders in each method, but for weak moments and moves worth under 0.05 eV, and any change that r²SCAN found in a larger supercell is added in each. Unless it's noted otherwise, the r²SCAN and rev-vdW-DF2 values are VASP's, shifted by our DFT code's difference from it on single points in r²SCAN. The HSE06 value comes from the same code and supercells as its levels, with no dispersion forces. The rev-vdW-DF2 value comes from single points in VASP on r²SCAN's structures and spins, at each charge within 0.5 eV of the lowest in r²SCAN. HSE06's and rev-vdW-DF2's formation energies haven't been checked against measurements. HSE06's value rests on elemental Pd, and a hybrid is poorly suited to a metal with partly filled d bands.", "r²SCAN": {"program": "VASP, shifted towards our DFT code", "charge": 2, "energy_eV": 3.53}, "HSE06": {"program": "our DFT code", "charge": 2, "energy_eV": 3.51, "by_charge_with_fermi_level_at_valence_band_top_eV": {"+2": 1.29, "+1": 2.96, "0": 4.96}}, "rev-vdW-DF2": {"program": "VASP, shifted towards our DFT code", "charge": 2, "energy_eV": 3.51}, "agreement": {"on_the_sign": "they agree", "spread_eV": 0.02, "spread_as_percent_of_the_mean_size": 1}}, "explaining_quantities": {"about": "These are for the first supercell, and the charges that came out stable, except those whose energy is only an estimate. Each functional relaxes from the last one's structure, and stops once it's predicted to gain under 8 meV more (16 in r²SCAN, after its first step), so distances may be a few hundredths of an Å off its own minimum, or still the last one's. One k-point can split bonds that should be equal, by as much as 6% for a soft centre in a narrow gap, and so a splitting of that size doesn't show a real distortion. A guest's move off its site may be false too. Orbitals are Kohn–Sham ones at the supercell's one k-point, which misses the band edges, and count from that functional's own valence-band top with no correction for the cell's charge, so they aren't transition levels. The nearest atoms needn't all be bonded.", "host_band_edges_on_r²SCAN's_structure_with_the_mean_potentials_aligned": {"r²SCAN": {"valence_band_top_eV": 0.0, "conduction_band_bottom_eV": 1.72}, "HSE06": {"valence_band_top_eV": -0.49, "conduction_band_bottom_eV": 1.74}}, "host_static_permittivity_in_r²SCAN_principal_values": [9.9, 9.9, 9.9], "r²SCAN": {"moments_and_shares": "within VASP's atomic spheres", "nearest_atoms_of_the_replaced_atom_Å": {"Si": [1.89, 1.89, 1.89, 1.89]}, "by_charge": {"+2": {"no_atom_moved_in_this_functional": true, "nearest_atoms_Å": {"Si": [2.23, 2.23, 2.23, 2.24]}, "guest_off_its_site_Å": 0.01, "largest_move_of_a_host_atom_Å": 0.35, "the_cell's_moment_μB": 0, "highest_filled_orbital": {"eV": -0.33, "percent_on_the_guest": 6}, "lowest_empty_orbital": {"eV": 2.0, "percent_on_the_guest": 27}}, "+1": {"nearest_atoms_Å": {"Si": [2.24, 2.25, 2.25, 2.27]}, "guest_off_its_site_Å": 0.38, "largest_move_of_a_host_atom_Å": 0.76, "the_cell's_moment_μB": 1, "moment_on_the_guest_μB": 0.04, "highest_filled_orbital": {"eV": 1.15, "percent_on_the_guest": 10}, "lowest_empty_orbital": {"eV": 1.97, "percent_on_the_guest": 15}}, "0": {"nearest_atoms_Å": {"Si": [2.25, 2.25, 2.26, 2.3], "C": [2.76, 2.78, 2.81]}, "guest_off_its_site_Å": 0.46, "largest_move_of_a_host_atom_Å": 0.87, "the_cell's_moment_μB": 0, "highest_filled_orbital": {"eV": 1.39, "percent_on_the_guest": 8}, "lowest_empty_orbital": {"eV": 2.5, "percent_on_the_guest": 20}}}}, "HSE06": {"moments_and_shares": "Hirshfeld's and Voronoi's, in our DFT code", "nearest_atoms_of_the_replaced_atom_Å": {"Si": [1.89, 1.89, 1.89, 1.89]}, "by_charge": {"+2": {"no_atom_moved_in_this_functional": true, "nearest_atoms_Å": {"Si": [2.23, 2.23, 2.23, 2.24]}, "guest_off_its_site_Å": 0.01, "largest_move_of_a_host_atom_Å": 0.35, "the_cell's_moment_μB": 0, "highest_filled_orbital": {"eV": -0.27, "percent_on_the_guest": 10}, "lowest_empty_orbital": {"eV": 2.55, "percent_on_the_guest": 9}}, "+1": {"nearest_atoms_Å": {"Si": [2.25, 2.25, 2.25, 2.26]}, "guest_off_its_site_Å": 0.4, "largest_move_of_a_host_atom_Å": 0.77, "the_cell's_moment_μB": 1, "moment_on_the_guest_μB": 0.04, "highest_filled_orbital": {"eV": 1.45, "percent_on_the_guest": 4}, "lowest_empty_orbital": {"eV": 2.5, "percent_on_the_guest": 5}}, "0": {"nearest_atoms_Å": {"Si": [2.26, 2.26, 2.27, 2.28], "C": [2.75, 2.76, 2.79]}, "guest_off_its_site_Å": 0.48, "largest_move_of_a_host_atom_Å": 0.87, "the_cell's_moment_μB": 0, "highest_filled_orbital": {"eV": 1.64, "percent_on_the_guest": 3}, "lowest_empty_orbital": {"eV": 3.03, "percent_on_the_guest": 5}}}}, "DD-RSH-CAM": {"moments_and_shares": "Hirshfeld's and Voronoi's, in our DFT code", "nearest_atoms_of_the_replaced_atom_Å": {"Si": [1.89, 1.89, 1.89, 1.89]}, "by_charge": {"+2": {"nearest_atoms_Å": {"Si": [2.23, 2.22, 2.23, 2.23]}, "guest_off_its_site_Å": 0.0, "largest_move_of_a_host_atom_Å": 0.34, "the_cell's_moment_μB": 0, "highest_filled_orbital": {"eV": -0.26, "percent_on_the_guest": 11}, "lowest_empty_orbital": {"eV": 2.84, "percent_on_the_guest": 8}}, "+1": {"nearest_atoms_Å": {"Si": [2.25, 2.25, 2.25, 2.25]}, "guest_off_its_site_Å": 0.39, "largest_move_of_a_host_atom_Å": 0.75, "the_cell's_moment_μB": 1, "moment_on_the_guest_μB": 0.04, "highest_filled_orbital": {"eV": 1.47, "percent_on_the_guest": 4}, "lowest_empty_orbital": {"eV": 2.77, "percent_on_the_guest": 4}}, "0": {"nearest_atoms_Å": {"Si": [2.26, 2.26, 2.26, 2.28], "C": [2.76, 2.77, 2.8]}, "guest_off_its_site_Å": 0.47, "largest_move_of_a_host_atom_Å": 0.86, "the_cell's_moment_μB": 0, "highest_filled_orbital": {"eV": 1.64, "percent_on_the_guest": 3}, "lowest_empty_orbital": {"eV": 3.28, "percent_on_the_guest": 5}}}}}, "structure": {"host": {"relaxed_in": "r²SCAN", "relaxed_by": "our DFT code", "cell": {"a": 4.357}, "sites": [["Si", "4a", 0, 0, 0], ["C", "4c", 0.25, 0.25, 0.25]], "starting_structure": "a measured one from the Crystallography Open Database"}, "defect_in_r²SCAN": {"supercell_vectors_Å": [[0.0, -4.357, 8.713], [8.713, 0.0, 4.357], [-4.357, 8.713, 0.0]], "the_16_nearest_atoms_from_the_guest_by_charge_Å": {"+2": [["Si", 1.29, 1.28, -1.28], ["Si", -1.28, 1.28, 1.29], ["Si", -1.29, -1.29, -1.28], ["Si", 1.29, -1.29, 1.29], ["C", 2.21, -0.02, -2.21], ["C", -0.01, 2.21, -2.21], ["C", 2.22, 2.2, 0.01], ["C", 0.02, 2.21, 2.22], ["C", -2.21, 2.21, 0.0], ["C", 0.01, -2.22, -2.2], ["C", -2.22, 0.01, -2.21], ["C", -2.21, -0.01, 2.22], ["C", -2.21, -2.22, 0.02], ["C", 2.22, 0.0, 2.22], ["C", 2.22, -2.22, -0.01], ["C", -0.01, -2.22, 2.22]], "+1": [["Si", -1.43, -1.43, -0.96], ["Si", 0.97, -1.43, 1.44], ["Si", -1.43, 0.96, 1.44], ["Si", 1.31, 1.3, -1.31], ["C", -0.25, 2.0, -2.0], ["C", 2.01, 2.0, 0.26], ["C", 2.01, -0.26, -2.01], ["C", -0.21, 1.98, 2.42], ["C", -2.42, -0.22, -1.98], ["C", -2.42, 1.98, 0.22], ["C", 1.99, -0.22, 2.42], ["C", -0.22, -2.43, -1.97], ["C", 1.98, -2.43, 0.22], ["Si", 0.87, 3.05, 1.31], ["C", -2.42, -2.43, 0.23], ["Si", 0.86, -1.32, -3.05]], "0": [["Si", -1.45, 0.89, 1.47], ["Si", -1.44, -1.47, -0.91], ["Si", 0.92, -1.47, 1.46], ["Si", 1.35, 1.3, -1.33], ["C", -0.31, 1.93, -1.95], ["C", 1.97, 1.93, 0.32], ["C", 1.98, -0.34, -1.97], ["C", -2.46, 1.92, 0.26], ["C", -0.25, 1.92, 2.47], ["C", -2.46, -0.28, -1.94], ["C", 1.95, -0.28, 2.46], ["C", -0.26, -2.49, -1.94], ["C", 1.94, -2.49, 0.27], ["Si", 0.84, 2.99, 1.36], ["Si", -1.35, 3.0, -0.83], ["Si", -1.35, 0.8, -3.01]]}}}, "notes": {"on all the methods": ["Charges from +2 to −4 were calculated, in a supercell of 72 atoms whose images lie 9.7 Å apart. There, at one mean-value k-point, away from Γ, VASP relaxed 58 defect structures with PBEsol, and then, with r²SCAN, the best at each charge that the defect held. A relaxation stops, often at its first step in the second functional, once it is predicted to gain under 4 meV more in the first or 8 meV in the second (16 after its first step), and that gain is counted. One that runs out of steps may have up to 50 meV left. The size correction (after Kumagai and Oba) uses a static permittivity of 9.9. Of the structures in PBEsol, 28 began from random distortions, at charges of +2, +1 and 0. Where PBEsol left other forms near the best there, the lowest few were relaxed in r²SCAN too. Last, two in PBEsol began from the best structure of a nearby charge. That stage found no clearly lower state that is counted.", "Only the nearest neighbours are listed, so longer bonds may be left out.", "Every value leaves out spin–orbit coupling, which in r²SCAN hardly changes the host's gap.", "The host was relaxed with its symmetry kept. On a coarser k-mesh that both codes took, VASP's gap with the supercell's PAW files differs from our DFT code's in HSE06 by +0.004 eV (+0.2%), and in DD-RSH-CAM by +0.025 eV (+1.0%).", "DD-RSH-CAM's share of exact exchange comes from the electronic permittivity in r²SCAN, and wasn't made self-consistent. Fitted to the screening in the random-phase approximation on r²SCAN's bands, its inverse range is 1.45 Å⁻¹.", "The search can still miss a lower structure. In 91 settled defects of a random sample, twelve further random starting structures at each charge that they held lowered the least energy at some Fermi level by over 0.1 eV in 11, in r²SCAN's first supercell. The median of those falls was 0.4 eV (17% of the gap), and the largest 1.9 eV. Counting unstable charges too, 27 of 424 states fell by over 0.1 eV. This record's values include no such further random structures.", "To scale any error here, 0.1 eV is 4.5% of this crystal's gap in HSE06. The tests and other runs of ours that the methods' notes cite mostly used earlier builds of the programs."], "on r²SCAN": ["Aligned by the mean electrostatic potential, HSE06's valence-band top lies 0.49 eV below r²SCAN's, and its conduction-band bottom 0.01 eV above r²SCAN's, whose gap is 1.72 eV with the supercell's settings. Unless it is said below, a deep level stays put while those edges move, so its depth changes by that edge's shift.", "With r²SCAN, VASP also relaxed the states that are stable or nearly so in a larger supercell, of 144 atoms whose images lie 12.7 Å apart, and corrected them likewise. That changed their energies by −0.10 eV at +2, +0.02 eV at +1 and +0.09 eV at 0. The results include those changes, while the structures and the relaxation that follows a capture are the first cell's. Any other charge takes the change of the nearest one that was repeated. Counting from the valence-band top, the first cell alone gave (+2/+1) at 1.64 eV; (+1/0) at 2.04 eV. A still larger cell might move (+2/+1) by up to as much again, either way.", "At a charge of 0, it has 4 Si at 2.25 to 2.30 Å, where C had 4 Si at 1.89 Å, and lies 0.5 Å off the site, and one Si atom has moved 0.9 Å away from the defect's site. At a charge of +1, with one unpaired electron and 39% of the atoms' spin on one Si, it has 4 Si at 2.25 Å, where C had 4 Si at 1.89 Å, and lies 0.4 Å off the site, and one Si atom has moved 0.8 Å away from the defect's site. At a charge of +2, it has 4 Si at 2.23 Å, where C had 4 Si at 1.89 Å.", "At a charge of +1 the defect can capture a hole from the valence-band top, which frees 1.75 eV. The atoms then move, by 4.4 amu^½ Å in mass-weighted distance, and give 0.59 eV to phonons, so the emission peaks at 1.16 eV. Of that relaxation, 0.04 eV is the correction for the cell's size, mostly for the ions' polarisation beyond it. The motion and its forces are only those within the cell. By the forces that set off that motion, the phonons' mean energy is 57 meV. That makes the band 0.43 eV wide at half its height in the cold, and 0.48 eV at 300 K. The two states' parabolas cross 0.58 eV up, which is the classical barrier to capture without light. Any error in HSE06's gap passes into these energies. Stiff modes rule the phonons' mean energy, and far softer ones the atoms' motion, so that Huang–Rhys factor can't be trusted. This isn't the light of a transition within Pd's own d or f shells, which wasn't calculated. In our tests of an earlier version of this method in GaN, emission peaks were 0.15 to 0.9 eV too low, or 4 to 26% of its gap.", "Where Pd has a partly filled d or f shell, its levels are less sure, since r²SCAN misplaces such a shell.", "With the Fermi level at the valence-band top, the formation energy is 12.14 eV at a charge of −2 and 16.25 eV at −3. By these runs those charges are never stable, and in a larger cell the defect may not keep them.", "The supercell's shape and volume were held, and the strain around this Pd reaches its images, so the formation energies may be too high or too low.", "At a charge of −1, where it isn't stable, the last carriers may be the band's own, which only so small a cell holds near the defect.", "The chemical potentials rest on energies at 0 K in r²SCAN, by our DFT code, of the elements, the host and any competing phases, each relaxed within its symmetry and searched for lower magnetic states in small cells. Those phases were picked from lists of known and predicted crystals by earlier calculations and learned potentials' estimates, so one may have been missed. Unmeasured cells that seem to be only the host with a little of the guest weren't counted."], "on HSE06": ["Our DFT code then relaxed the perfect cell and six of the defect's structures in HSE06, on the same lattice. The perfect cell's atoms hardly moved. The valence-band top is the perfect cell's highest level, moved by HSE06's step from its k-point to the true top, and the gap of 2.2 eV is HSE06's by our DFT code.", "At each structure's end our DFT code searched for a lower electronic state, with the net spin free. The atoms were held in that search, so it can miss a state that is lower only once they have moved. For the states that count it found none more than 0.03 eV lower.", "With r²SCAN, VASP also relaxed the states that are stable or nearly so in a larger supercell, of 144 atoms whose images lie 12.7 Å apart, and corrected them likewise. That changed their energies by −0.10 eV at +2, +0.02 eV at +1 and +0.09 eV at 0. HSE06 wasn't run in that cell, and its energies at those charges are given the same changes. A still larger cell might move a level by up to as much again, either way. Any other charge takes the change of the nearest one that was repeated.", "As the Fermi level rises through the gap, the defect's charge goes from +2 to +1, then 0. (+2/+1) lies 1.67 eV above the valence-band top and 0.56 eV below the conduction-band bottom. (+1/0) lies 2.01 eV above the valence-band top and 0.22 eV below the conduction-band bottom. No negative state was found to be stable in the gap.", "Counting from the valence-band top, the study from r²SCAN's energies, in the same gap, has (+2/+1) at 1.75 eV; (+1/0) at 2.11 eV.", "At a charge of 0, it has 4 Si at 2.27 Å and 1 C at 2.75 Å, where C had 4 Si at 1.89 Å, and lies 0.5 Å off the site, and one Si atom has moved 0.9 Å away from the defect's site. At a charge of +1, with one unpaired electron, it has 4 Si at 2.25 Å, where C had 4 Si at 1.89 Å, and lies 0.4 Å off the site, and one Si atom has moved 0.8 Å away from the defect's site. At a charge of +2, it has 4 Si at 2.23 Å, where C had 4 Si at 1.89 Å.", "In HSE06 some of the charge is in a band at a charge of −3, so that state is left out.", "The defect's own relaxation in HSE06 gained 0.00 eV at +2, 0.01 eV at +1, 0.01 eV at 0, 0.01 eV at −1 and 0.02 eV at −2.", "At a charge of +1 the defect can capture a hole from the valence-band top, which frees 1.67 eV. The atoms then move, by 4.6 amu^½ Å in mass-weighted distance, and give 0.48 eV to phonons, so the emission peaks at 1.19 eV. Of that relaxation, 0.03 eV is the correction for the cell's size, mostly for the ions' polarisation beyond it. The motion and its forces are only those within the cell. By the forces that set off that motion, the phonons' mean energy is 60 meV. That makes the band 0.40 eV wide at half its height in the cold, and 0.44 eV at 300 K. The two states' parabolas cross 0.74 eV up, which is the classical barrier to capture without light. Any error in HSE06's gap passes into these energies. Stiff modes rule the phonons' mean energy, and far softer ones the atoms' motion, so that Huang–Rhys factor can't be trusted. This isn't the light of a transition within Pd's own d or f shells, which wasn't calculated. This hybrid's light, as it's calculated here, wasn't checked against measurement.", "Where Pd has a partly filled d or f shell, its levels are less sure, since its starting structures and spins come from semilocal functionals, and a hybrid too can misplace such a shell."], "on DD-RSH-CAM": ["Our DFT code then relaxed the perfect cell and six of the defect's structures in DD-RSH-CAM, on the same lattice. The perfect cell's atoms hardly moved. The valence-band top is the perfect cell's highest level, moved by DD-RSH-CAM's step from its k-point to the true top, and the gap of 2.4 eV is DD-RSH-CAM's by our DFT code. DD-RSH-CAM's share of exact exchange falls from 100% at short range to 15% at long range, which is the inverse of the crystal's electronic permittivity, and is half way between at 0.3 Å.", "At each structure's end our DFT code searched for a lower electronic state, with the net spin free. The atoms were held in that search, so it can miss a state that is lower only once they have moved. For the states that count it found none more than 0.03 eV lower.", "With r²SCAN, VASP also relaxed the states that are stable or nearly so in a larger supercell, of 144 atoms whose images lie 12.7 Å apart, and corrected them likewise. That changed their energies by −0.10 eV at +2, +0.02 eV at +1 and +0.09 eV at 0. DD-RSH-CAM wasn't run in that cell, and its energies at those charges are given the same changes. A still larger cell might move a level by up to as much again, either way. Any other charge takes the change of the nearest one that was repeated.", "As the Fermi level rises through the gap, the defect's charge goes from +2 to +1, then 0. (+2/+1) lies 1.83 eV above the valence-band top and 0.61 eV below the conduction-band bottom. (+1/0) lies 2.14 eV above the valence-band top and 0.31 eV below the conduction-band bottom. No negative state was found to be stable in the gap.", "Counting from the valence-band top, the study from r²SCAN's energies, in HSE06's gap of 2.2 eV, has (+2/+1) at 1.75 eV; (+1/0) at 2.11 eV. That puts (+2/+1) 0.47 eV and (+1/0) 0.12 eV below HSE06's conduction-band bottom.", "At a charge of 0, it has 4 Si at 2.26 Å, where C had 4 Si at 1.89 Å, and lies 0.5 Å off the site, and one Si atom has moved 0.9 Å away from the defect's site. At a charge of +1, with one unpaired electron, it has 4 Si at 2.25 Å, where C had 4 Si at 1.89 Å, and lies 0.4 Å off the site, and one Si atom has moved 0.8 Å away from the defect's site. At a charge of +2, it has 4 Si at 2.23 Å, where C had 4 Si at 1.89 Å.", "In DD-RSH-CAM some of the charge is in a band at a charge of −1 and −3, so those are left out.", "The defect's own relaxation in DD-RSH-CAM gained 0.00 eV at +2, 0.01 eV at +1, 0.01 eV at 0 and 0.02 eV at −2.", "At a charge of +1 the defect can capture a hole from the valence-band top, which frees 1.83 eV. The atoms then move, by 4.6 amu^½ Å in mass-weighted distance, and give 0.48 eV to phonons, so the emission peaks at 1.35 eV. Of that relaxation, 0.04 eV is the correction for the cell's size, mostly for the ions' polarisation beyond it. The motion and its forces are only those within the cell. By the forces that set off that motion, the phonons' mean energy is 59 meV. That makes the band 0.40 eV wide at half its height in the cold, and 0.44 eV at 300 K. The two states' parabolas cross 0.94 eV up, which is the classical barrier to capture without light. Any error in DD-RSH-CAM's gap passes into these energies. Stiff modes rule the phonons' mean energy, and far softer ones the atoms' motion, so that Huang–Rhys factor can't be trusted. This isn't the light of a transition within Pd's own d or f shells, which wasn't calculated. This hybrid's light, as it's calculated here, wasn't checked against measurement.", "Where Pd has a partly filled d or f shell, its levels are less sure, since its starting structures and spins come from semilocal functionals, and a hybrid too can misplace such a shell."]}, "run_times": ["HSE06 single point, with a search for lower states, in our DFT code (72 atoms): 85 s on 8 vCPUs (AMD EPYC).", "HSE06 relaxation, with a search for lower states, in our DFT code (72 atoms): 34 s on 8 vCPUs (AMD EPYC).", "HSE06 band edges of the host in our DFT code (2 atoms): 5 s on 16 vCPUs (AMD EPYC).", "HSE06 relaxation, with a search for lower states, in our DFT code, 6 runs (72 atoms): 14 to 22 s each on one H200.", "DD-RSH-CAM single point, with a search for lower states, in our DFT code (72 atoms): 107 s on 8 vCPUs (AMD EPYC).", "DD-RSH-CAM relaxation, with a search for lower states, in our DFT code (72 atoms): 48 s on 8 vCPUs (AMD EPYC).", "DD-RSH-CAM band edges of the host in our DFT code (2 atoms): 7 s on 16 vCPUs (AMD EPYC).", "DD-RSH-CAM relaxation, with a search for lower states, in our DFT code, 6 runs (72 atoms): 20 to 38 s each on one H200.", "HSE06 single point, with a search for lower states, in our DFT code (72 atoms): 13 s on one H200.", "DD-RSH-CAM single point, with a search for lower states, in our DFT code (72 atoms): 21 s on one H200.", "HSE06 single point of a reference in our DFT code, 2 runs (1 to 4 atoms): 16 to 27 s each on 8 vCPUs (AMD EPYC).", "r²SCAN single point, with a search for lower states, in our DFT code, 4 runs (72 atoms): 35 to 48 s each on 8 vCPUs (AMD EPYC, Intel Xeon).", "r²SCAN single point of a reference in our DFT code, 2 runs (1 to 4 atoms): 3 to 4 s each on 8 vCPUs (AMD EPYC).", "G₀W₀ of the host in our DFT code (2 atoms): 5 s on 16 vCPUs (AMD EPYC).", "G₀W₀ of a doped supercell in our DFT code, 2 runs (72 atoms): 23 to 24 s each on 16 vCPUs (Intel Xeon)."]}